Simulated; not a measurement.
{"formula": "ErPt", "space_group": "Pnma", "property": "Bader charges", "method": {"name": "r²SCAN, with Bader's analysis of the density", "program": "our DFT code", "known_error": "In our tests on ten compounds of lanthanides with 4f in the core, our DFT code's charge on the lanthanide was 0.03 to 0.08 e higher than VASP's, and no other element's differed by more."}, "notes": ["A Bader charge is not an oxidation state: in a salt it's usually smaller, and in an alloy it also counts how the atoms share the space.", "Our own script averages the atoms' charges, and gives any maximum of the density on a bond between two like atoms of a non-metal or metalloid to those atoms.", "Electrons between the atoms, as in an electride, count as an atom's unless the density has a maximum there.", "The values leave out spin–orbit coupling.", "The remaining notes are on the crystal's structure and ground state.", "Er is calculated as trivalent, with its 4f electrons held in the core, so their moment and levels are left out. Its PAW file is pslibrary's, regenerated with an added f projector that was set by agreement with VASP.", "The ground state's values with spin–orbit coupling are our DFT code's without it, plus the changes that VASP finds in r²SCAN, since our DFT code can't add it with our PAW files that hold 4f electrons in the core."], "structure": {"cell": {"a": 6.927, "b": 4.46, "c": 5.488}, "sites": [["Er", "4c", 0.1828, 0.25, 0.142], ["Pt", "4c", 0.0437, 0.25, 0.6567]], "relaxed_in": "r²SCAN", "starting_structure": "a calculated one from the Materials Project"}, "values": {"mean_charges_e": {"Er": 1.65, "Pt": -1.65}, "mean_basin_volumes_Å3": {"Er": 15.4, "Pt": 27.0}}, "ground_state": {"method": "r²SCAN", "program": "our DFT code", "energy_above_hull_meV_per_atom": 0, "magnetic_order_without_4f_moments": "none"}, "run_times": {"this_property": ["Our DFT code, r²SCAN single point with Bader charges (8 atoms, 540 k-points): 36 s on 4 vCPUs (AMD EPYC)."]}}